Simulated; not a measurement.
{"formula": "Na3ErTm2S6", "space_group": "C2/m", "property": "relaxed structure and formation energy", "method": {"name": "r²SCAN", "program": "our DFT code", "known_error": "On compounds of trivalent lanthanides with 4f in the core in our tests, it missed measured volumes by 1.5% and five formation enthalpies by 0.1 eV per atom on average. Its competing phases and elements may have used any of our builds. Put on one zero, their energies agreed within 0.13 meV per atom in nine of ten, but about one magnetic run in fifty ended in another state."}, "notes": ["A learned potential took the relaxation's first steps, and DFT finished it. No distortion of lower symmetry was looked for, except any that an order of spins or orbitals brings, so the crystal may be unstable against one.", "The hull is built from a list of measured and predicted phases of these elements, in the same method. Most of those were relaxed by a learned potential and then loosely by DFT, which in a few left the potential's cell as it was.", "A label such as Na1 counts that element's sites, in the structure's order.", "The formation energy is relative to bcc Na, hcp Er (taken without spin, though weak 5d moments would lower that metal by about 20 meV per atom in r²SCAN with 4f frozen), hcp Tm (taken without spin, though weak 5d moments would lower that metal by about 25 meV per atom in r²SCAN with 4f frozen) and orthorhombic S₈.", "Our list of phases has no other structure of this formula, so none was compared.", "Er and Tm are calculated as trivalent, with their 4f electrons held in the core, so those moments and levels are left out. Their PAW files are pslibrary's, regenerated with an added f projector that was set by agreement with VASP.", "Holding 4f in the core leaves false steps in formation energy from one lanthanide to the next. The energy above the hull mostly cancels these steps. A frozen 4f shell overstates the lanthanides' contraction. In our r²SCAN tests against measured cells, insulators' volumes were typically 2% too large with Pr or Nd and 1 to 2% too small with Dy to Tm, against 0.5% too large with Y, La or Lu. Tm's empty 4f level may really lie below the conduction band, and narrow the gap.", "The gap in r²SCAN is usually too narrow, unless a real 4f level lies inside it."], "values": {"formation_energy_eV_per_atom": -2.155, "energy_above_hull_meV_per_atom": 0, "band_gap_eV": 2.73, "gap_is_direct": false, "least_direct_gap_eV": 3.13, "density_g_per_cm3": 4.83, "volume_Å3_per_atom": 21.96, "magnetic_order_without_4f_moments": "none", "dimensions_of_bonding": 3, "is_polar": false, "nearest_neighbours_Å": {"Tm–S": 2.71, "Er–S": 2.72, "Na–S": 2.89}, "neighbours": {"Na1": "6 S (2 at 2.89 and 4 at 2.90 Å) [NaS₆ octahedron, angles 85 to 95°]", "Na2": "6 S (2 at 2.89 and 4 at 2.90 Å) [NaS₆ octahedron, angles 85 to 95°]", "Er": "6 S at 2.72 Å [ErS₆ octahedron]", "Tm": "6 S at 2.71 Å [TmS₆ octahedron]", "S1": "2 Tm at 2.71 Å, 1 Er at 2.72 Å and 3 Na (1 at 2.89 and 2 at 2.90 Å)", "S2": "2 Tm at 2.71 Å, 1 Er at 2.72 Å and 3 Na (1 at 2.89 and 2 at 2.90 Å)"}, "shortest_distances_of_other_pairs_Å": {"Na–Na": 3.92, "Er–Tm": 3.92, "Tm–Tm": 3.92}, "lowest_mixture_of_other_formulas": [{"formula": "NaTmS2", "space_group": "R-3m", "share_of_atoms": 0.667, "formation_energy_eV_per_atom": -2.156, "structure_is_from": "the Materials Project"}, {"formula": "NaErS2", "space_group": "R-3m", "share_of_atoms": 0.333, "formation_energy_eV_per_atom": -2.153, "structure_is_from": "the Materials Project"}], "energy_above_that_mixture_meV_per_atom": 0}, "structure": {"cell": {"a": 6.787, "b": 11.756, "c": 6.982, "beta": 108.91}, "sites": [["Na", "2a", 0, 0, 0], ["Na", "4g", 0, 0.3334, 0], ["Er", "2d", 0, 0.5, 0.5], ["Tm", "4h", 0, 0.1667, 0.5], ["S", "4i", 0.2407, 0, 0.7257], ["S", "8j", 0.2424, 0.3328, 0.7256]], "relaxed_in": "r²SCAN", "before_relaxation": {"source": "a calculated one from the Alexandria database", "space_group": "C2/m", "cell": {"a": 6.816, "b": 11.806, "c": 7.053, "beta": 108.8}, "sites": [["Na", "2a", 0, 0, 0], ["Na", "4g", 0, 0.3336, 0], ["Er", "2d", 0, 0.5, 0.5], ["Tm", "4h", 0, 0.1667, 0.5], ["S", "4i", 0.2403, 0, 0.7244], ["S", "8j", 0.242, 0.3328, 0.7243]]}}, "notes_on_the_results": {"notes": ["Through its 6 S, each Na shares edges with 6 Na, 2 Er and 4 Tm, and corners with 2 Er and 4 Tm. Through its 6 S, Er shares edges with 6 Na and 6 Tm, and corners with 6 Na. Through its 6 S, Tm shares edges with 6 Na, 3 Er and 3 Tm, and corners with 6 Na.", "No moments survive from a start with parallel spins.", "The band gap is indirect, from Γ to the zone-boundary point k = (0.5, 0.5, −0.5). The least direct gap lies at a point near k = (0, 0.85, 0). Here k is in the reciprocal axes of the conventional cell."]}, "run_times": {"relaxation_and_ground_state": ["The learned potential PET-OMat, first guess at the structure, which DFT may not use (12 atoms): 6 s on 4 vCPUs (Intel Xeon).", "Our DFT code, r²SCAN single point, 2 runs (12 atoms): 15 s (36 k-points, spin-polarised) and 22 s (160 k-points) on 4 vCPUs (Intel Xeon).", "Our DFT code, r²SCAN relaxation (12 atoms, 36 k-points, 5 steps): 25 s on 4 vCPUs (Intel Xeon).", "Our DFT code, r²SCAN single point with band energies (12 atoms, 32 k-points, bands at 68 k-points): 8 s on 16 vCPUs (Intel Xeon).", "Our DFT code, r²SCAN single point with band energies, 2 runs (12 atoms, 32 k-points): 10 s (bands at 18 k-points) and 16 s (bands at 10 k-points) on 4 vCPUs (Intel Xeon).", "Together these used 8.4 vCPU-minutes."]}}